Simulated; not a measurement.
{"formula": "ZnGa2S4", "space_group": "I-4", "property": "an insulator's quasiparticle gap, as photoemission measures it", "method": {"name": "G₀W₀, starting from the crystal as relaxed in r²SCAN", "program": "dft", "settings": {"start": "r²SCAN"}, "as_run": ["G₀W₀ from r²SCAN, by the DFT code, on the structure that r²SCAN relaxed in the DFT code, with the screening's full dependence on frequency and without spin–orbit coupling or phonons."], "by_quantity": ["band gap, least direct gap: G₀W₀ from r²SCAN"], "in_general": "One step of many-body perturbation theory corrects a starting functional's band edges for screened exchange and correlation. Excitons, phonons and spin–orbit coupling, which usually lower absorption edges, are left out. Started from r²SCAN it averaged 0.1 eV above 24 simple solids' measured gaps, and started from HSE06 0.3, scattering by 0.2. From r²SCAN, shallow filled d levels left gaps too narrow, by 1.4 eV in CuCl and 0.5 in ZnO, probably partly because our basis is incomplete. The DFT code calculates the quasiparticle levels. Our own scripts extrapolate them in plane waves and k-points, interpolate the corrections onto the crystal's denser bands, and for heavy atoms may estimate spin–orbit coupling from its effect in r²SCAN."}, "notes": ["G₀W₀ from r²SCAN, by the DFT code, on the structure that r²SCAN relaxed in the DFT code, with the screening's full dependence on frequency and without spin–orbit coupling or phonons."], "structure": {"cell": {"a": 5.311, "c": 10.399}, "sites": [["Zn", "2a", 0, 0, 0], ["Ga", "2b", 0, 0, 0.5], ["Ga", "2c", 0, 0.5, 0.25], ["S", "8g", 0.241, 0.2503, 0.6301]], "relaxed_in": "r²SCAN", "starting_structure": "a calculated one from the Materials Project"}, "values": {"band_gap_by_G₀W₀_from_r²SCAN_in_eV": 3.99, "least_direct_gap_by_G₀W₀_from_r²SCAN_in_eV": 3.99, "excess_of_the_least_direct_gap_over_the_band_gap_by_G₀W₀_from_r²SCAN_in_eV": 0}, "notes_on_the_results": {"notes": ["Band gap by G₀W₀: 3.99 eV, direct, at Γ. Other k-points, in another valley or along a flat band, lie so near an edge in energy that whether the gap is direct is too close to tell. Taken at face value, the valence band is 0.04 eV lower at a point near k = (0.17, 0, 0.33) than at Γ. Here k is in the reciprocal axes of the conventional cell.", "In r²SCAN, G₀W₀'s two edge states lie 2.93 eV apart. With bare exact exchange in place of r²SCAN's exchange and correlation they would lie 9.9 eV apart, so screening takes back 6.0 eV. The quasiparticles' weights Z are 0.78 at the top and 0.81 at the bottom.", "Convergence: 32 k-points, with the screening and the empty bands cut off at 100 eV, give an unconverged 3.92 eV. Extrapolating the mesh, from 16 and 32 points, changes that by +0.05 eV. Extrapolating the basis, by runs with harder PAW files and cutoffs of up to 260 eV on a coarser mesh, and by a remainder that is fitted to higher cutoffs in small cells, changes it by +0.02 eV. The numerical error is about ±0.07 eV, mostly from the basis.", "Spin–orbit coupling narrows r²SCAN's gap by 0.02 eV."], "on_the_method": {"caveats": ["The numerical error is about ±0.07 eV, mostly from the basis."], "uncertainty_of_the_calculation": {"band gap": "0.07 eV"}}}, "run_times": {"this_calculation": ["G₀W₀@r²SCAN quasiparticle energies with their ground state, 6 runs (7 atoms): from 5 s (4 k-points, 364 bands, 100 eV screening cutoff) to 41 s (4 k-points, 1,439 bands, 260 eV screening cutoff) on 4 vCPUs (AMD EPYC), summing to 1.8 min.", "r²SCAN single point with band energies (7 atoms, 75 k-points, bands at 4 k-points): 5 s on 4 vCPUs (Intel Xeon 6975P-C).", "r²SCAN+SOC single point with band energies (7 atoms, 75 k-points, with a search for the band edges over many further k-points): 13 s on 16 vCPUs (Intel Xeon).", "Together these used 11 vCPU-minutes."]}}